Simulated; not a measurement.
{"formula": "KAgPtF6", "space_group": "P-31c", "property": "spin–orbit splittings at the band edges", "method": {"name": "r²SCAN with spin–orbit coupling", "program": "dft", "known_error": "In our tests on 11 semiconductors with no atom heavier than tellurium, r²SCAN's split-off energies were typically 5% under the measured ones (in Carrier and Wei, arXiv:cond-mat/0403409), while its gaps are usually too narrow, and its spin splittings have had only one test against measurement (Sakano et al., arXiv:1205.3005)."}, "notes": ["The bands, and so the gap, were made self-consistent with spin–orbit coupling, with no atom moved.", "The crystal has an inversion, which with time reversal keeps every level twofold, so no band's spins are split.", "Coordinates of k are in the reciprocal axes of the conventional cell.", "The remaining notes are on the crystal's structure and ground state.", "r²SCAN puts Cu's and Ag's filled d levels too high, so such a compound's gap is typically 1 to 2 eV too narrow, and can close."], "structure": {"cell": {"a": 6.241, "c": 8.06}, "sites": [["K", "2c", "1/3", "2/3", 0.25], ["Ag", "2b", 0, 0, 0], ["Pt", "2d", "2/3", "1/3", 0.25], ["F", "12i", 0.0792, 0.3998, 0.6159]], "relaxed_in": "r²SCAN", "starting_structure": "a calculated one from the Alexandria database"}, "values": {"r²SCAN_gap_without_the_coupling_eV": 2.42, "r²SCAN_gap_with_the_coupling_eV": 2.33, "valence_top_at": "Γ", "conduction_bottom_at": "near k = (0.67, −0.33, 0.38)", "valence_spin_splitting_meV": 0, "valence_spin_splitting_coefficient_α_eV_Å": 0, "conduction_spin_splitting_meV": 0, "conduction_spin_splitting_coefficient_α_eV_Å": 0}, "ground_state": {"method": "r²SCAN", "program": "dft", "energy_above_hull_meV_per_atom": 36, "magnetic_order": "none"}, "notes_on_the_results": {"notes": ["Without the coupling, neither edge is a threefold level that lies clear of the other bands, so no split-off energy is given."]}, "run_times": {"this_property": ["r²SCAN+SOC single point with band energies (18 atoms, 48 k-points, with a search for the band edges over many further k-points): 10 s on 16 vCPUs (AMD EPYC)."]}}